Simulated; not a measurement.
{"formula": "GeSb4Te7", "space_group": "P-3m1", "property": "Seebeck coefficient against doping and temperature", "of": {"carriers": "holes"}, "method": {"name": "Boltzmann equation at a constant relaxation time, on r²SCAN's bands with spin–orbit coupling and without rVV10", "program": "The DFT code and BoltzTraP2 26.3.1", "known_error": "In our tests on six undoped semimetals at 300 K, it had the wrong sign in four, and missed the measured coefficients by 9 to 177 μV/K. In later tests with the DFT code on ScAs and WSi₂, whose bands overlap by over 1 eV, it had the right signs, and missed their small coefficients by up to 7 μV/K. In our tests on 18 doped crystals with gaps under 1 eV in r²SCAN, it missed 76 measured coefficients by 24 μV/K in the median, and nine in ten by under 100. Our checks add no k-points between the lines that a note describes, so a value can occasionally be off by several times what they show, above all where many bands cross near an edge, as in a supercell. The valence and conduction bands come so close near the Fermi level that the interpolation may not follow them, which our checks wouldn't show. That can put the mean conductivities about 10% off, the first set's mean coefficients about 10% or 10 μV/K, whichever is more, and the other values perhaps further."}, "notes": ["The undoped values hang on the gap, and the coefficient above all on the assumption that electrons and holes have the same relaxation time.", "Each mass is that of one parabolic band with as many holes and the same conductivity or Seebeck coefficient. Those are of the holes alone, and count the undoped crystal's own among them.", "While one sign of carrier conducts, the coefficient depends on how the relaxation time changes with energy, and not on its length. The second set of values has scattering in proportion to the density of states, which in doped crystals missed measurements by more, nearly always falling short, and sometimes had the wrong sign.", "The highest power factor is sought among the dopings of 10¹⁷ to 10²¹ per cm³ that give the coefficient the carriers' own sign, and leave the Fermi level within 0.5 eV of the gap.", "Doping only moves the Fermi level in the static crystal's bands, which is crude at 10²¹ per cm³. Phonon drag and polarons are left out, and whether the crystal can be so doped or so heated isn't calculated.", "The remaining notes are on the crystal's structure and ground state.", "Without spin–orbit coupling, a narrow gap in r²SCAN+rVV10 of a compound of Sb, Te, Hg or Tl can be too wide as well as too narrow.", "With spin–orbit coupling a gap in r²SCAN+rVV10 is usually too narrow, so it needn't be nearer the real one than the gap without."], "caution": "Some of these results are doubtful; see the notes after them.", "structure": {"cell": {"a": 4.27, "c": 24.055}, "sites": [["Ge", "1a", 0, 0, 0], ["Sb", "2d", "1/3", "2/3", 0.1528], ["Sb", "2d", "1/3", "2/3", 0.4176], ["Te", "1b", 0, 0, 0.5], ["Te", "2c", 0, 0, 0.2234], ["Te", "2d", "1/3", "2/3", 0.6533], ["Te", "2d", "1/3", "2/3", 0.9304]], "relaxed_in": "r²SCAN+rVV10", "starting_structure": "a calculated one from the Materials Project"}, "values": {"net_doping_per_cm3": [1e+18, 1e+19, 1e+20, 1e+21], "seebeck_coefficient_microvolt_per_K": {"300 K": [null, 132, 118, 9], "600 K": [80, 181, 171, 38], "900 K": [64, 100, 189, 71]}, "seebeck_coefficient_with_scattering_by_density_of_states_microvolt_per_K": {"300 K": [null, null, 10, -32], "600 K": [24, null, -2, -28], "900 K": [19, 18, null, -21]}, "seebeck_coefficient_by_axis_microvolt_per_K": {"a": {"300 K": [null, 120, 110, 9], "600 K": [61, 161, 163, 37], "900 K": [44, 79, 178, 69]}, "c": {"300 K": [null, 390, 152, null], "600 K": [284, 344, 207, null], "900 K": [null, null, 232, null]}}, "conductivity_over_relaxation_time_1e18_per_ohm_m_s": {"300 K": [0.5, 1.8, 13, 53], "600 K": [1.6, 2.1, 11, 51], "900 K": [4.1, 4.3, 9.4, 46]}, "conductivity_over_relaxation_time_by_axis_1e18_per_ohm_m_s": {"a": {"300 K": [0.74, 2.6, 16, 63], "600 K": [2.2, 2.8, 14, 59], "900 K": [5.3, 5.5, 11, 54]}, "c": {"300 K": [null, 0.22, 7.2, null], "600 K": [0.42, 0.7, 6.2, null], "900 K": [null, null, 5.3, null]}}, "undoped_seebeck_coefficient_microvolt_per_K": {"300 K": 22, "600 K": 64, "900 K": null}, "undoped_seebeck_coefficient_with_scattering_by_density_of_states_microvolt_per_K": {"300 K": null, "600 K": 24, "900 K": 19}, "undoped_seebeck_coefficient_by_axis_microvolt_per_K": {"a": {"300 K": null, "600 K": 46, "900 K": 39}, "c": {"300 K": null, "600 K": 269, "900 K": null}}, "undoped_conductivity_over_relaxation_time_1e18_per_ohm_m_s": {"300 K": null, "600 K": 1.6, "900 K": 4.0}, "undoped_conductivity_over_relaxation_time_by_axis_1e18_per_ohm_m_s": {"a": {"300 K": null, "600 K": 2.2, "900 K": 5.3}, "c": {"300 K": null, "600 K": 0.4, "900 K": null}}, "undoped_carriers_of_each_sign_per_cm3": {"300 K": 7.5e+17, "600 K": 6.3e+18, "900 K": 2.4e+19}, "fermi_level_below_the_valence_band_top_eV": {"300 K": [0.02, 0.1, 0.21, 0.42], "600 K": [0.0, 0.04, 0.17, 0.4], "900 K": [-0.01, 0.01, 0.12, 0.38]}, "conductivity_mass_in_electron_masses": {"300 K": [0.094, 0.16, 0.21, 0.53], "600 K": [0.19, 0.2, 0.26, 0.55], "900 K": [0.29, 0.29, 0.33, 0.61]}, "seebeck_mass_in_electron_masses": {"300 K": [null, 0.24, 0.95, null], "600 K": [0.45, 0.52, 0.81, 0.64], "900 K": [0.71, 0.72, 0.81, 0.81]}, "highest_power_factor_over_relaxation_time_1e10_W_per_m_K2_s": {"300 K": null, "600 K": 34, "900 K": 42}, "doping_at_that_power_factor_per_cm3": {"300 K": null, "600 K": 1e+20, "900 K": 2e+20}, "seebeck_coefficient_at_that_power_factor_microvolt_per_K": {"300 K": null, "600 K": 148, "900 K": 150}, "gap_of_these_bands_eV": 0.02}, "ground_state": {"method": "r²SCAN+rVV10", "program": "dft", "energy_above_hull_meV_per_atom": 2, "magnetic_order": "none"}, "notes_on_the_results": {"notes": ["The undoped crystal's own electrons and holes change the coefficient by 10 μV/K or more up to 10¹⁸ per cm³ at 300 K, up to 10¹⁹ at 600 K and up to 10²⁰ at 900 K, and the second set's often at heavier doping and lower temperature too. Those values hang on the gap, and on giving electrons and holes the same relaxation time. r²SCAN usually makes a gap too narrow. HSE06 gives these bands a gap of 0.10 eV.", "The bands have a gap of 0.02 eV, against a gap of 0.32 eV without spin–orbit coupling. A narrow gap or an overlap can change much with the method, and these results with it.", "The sums count the calculated bands' states within 1.2 eV of the band edges, with BoltzTraP2's limit on the Fermi function's argument (fd._FD_XMAX) set to 60. For the second set, our script finds the mean squared velocity at each energy in bins of 0.005 meV, on up to eight randomly shifted k-meshes.", "BoltzTraP2 interpolated the bands from 866 k-points that symmetry leaves distinct, and misses further points near the edges by about 1 meV. The crystal's lattice planes lie up to 24.1 Å apart, so each k-point near a band edge was put on a line of 16 across the zone, at right angles to those planes. As a check, the sums were repeated with lines of half as many, and with a Fourier series that is smoother from one line to the next, and on a coarser mesh of the interpolated bands, each time with other random shifts. That changes the given tables of Seebeck coefficients and conductivities by 5% or less, with a coefficient's size taken as at least 86 μV/K and at most 500. Any that it changes by over 5%, or doesn't give, is null, as is an axis's coefficient wherever its conductivity is. So is any mass or power factor that rests on one, or itself changes by over 10%, or whose best doping isn't settled.", "The values without an axis are for grains of all orientations side by side. It can conduct under 5% as well along c as it does at best, so the coefficient there is of little use, and a few carriers of the other sign can set it."]}, "run_times": {"this_property": ["r²SCAN single point, 2 runs (12 atoms): 7 s (27 k-points) and 13 s (144 k-points) on 4 vCPUs (AMD EPYC).", "r²SCAN single point with band energies, 2 runs (12 atoms, 144 k-points): 7 s (bands at 38 k-points) and 11 s (bands at 72 k-points) on 16 vCPUs (AMD EPYC).", "r²SCAN single point with band energies, 3 runs (12 atoms, 144 k-points): from 14 s (bands at 15 k-points) to 17 s (bands at 12 k-points) on 4 vCPUs (AMD EPYC), summing to 46 s.", "r²SCAN+SOC single point with band energies, 8 runs (12 atoms, 98 k-points): from 15 s (bands at 10 k-points) to 4.6 min (bands at 183 k-points) on 16 vCPUs, summing to 15 min.", "BoltzTraP2, band interpolation and Boltzmann transport, 4 runs (12 atoms, 13 bands): from 43 s (438 irreducible k-points) to 91 s (866 irreducible k-points) on 4 vCPUs (Intel Xeon), summing to 4.5 min.", "Together these used 4.5 vCPU-hours."]}}